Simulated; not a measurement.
{"formula": "MoN", "space_group": "P6_3mc", "property": "the elastic constants, and the bulk, shear and Young's moduli", "method": {"name": "small strains, starting from the crystal as relaxed in vdW-DF3-opt2", "program": "VASP 6.6.1", "run_in": "vdW-DF3-opt2", "as_run": ["VASP strained the relaxed crystal, in vdW-DF3-opt2."], "in_general": "The cell is strained slightly along each independent direction, its atoms are relaxed, and the elastic constants are read from the stresses, in the ground state's own method and magnetic order. The moduli are Hill's means for a dense polycrystal at 0 K. They say how a perfect crystal gives at first, and nothing of when it yields or breaks. Our DFT code, VASP or ABINIT gives the forces and stresses, and our own scripts fit the constants to them. Outside our DFT code they also relax the atoms, and they correct VASP's stress for its cutoff."}, "notes": ["VASP strained the relaxed crystal, in vdW-DF3-opt2."], "caution": "Some of these results are doubtful; see the notes after them.", "values": {"bulk_modulus_in_GPa": 352, "shear_modulus_in_GPa": 220, "Young's_modulus_in_GPa": 546}, "structure": {"cell": {"a": 5.716, "c": 5.648}, "sites": [["Mo", "2a", 0, 0, 0], ["Mo", "6c", 0.4893, 0.5107, 0.0061], ["N", "2b", "1/3", "2/3", 0.7349], ["N", "6c", 0.1666, 0.8334, 0.2615]], "relaxed_in": "vdW-DF3-opt2", "starting_structure": "a measured one from the Crystallography Open Database"}, "notes_on_the_results": {"notes": ["Elastic constants in GPa (atoms relaxed under strains of about 2%, x along a and y in the plane of a and b): C₁₁ = 559, C₁₂ = 200, C₁₃ = 233, C₃₃ = 757, C₄₄ = 270.", "A polycrystal, by Hill's mean: bulk modulus 352 GPa, shear modulus 220 GPa, Young's modulus 546 GPa, Poisson's ratio 0.24.", "A strain moves atoms by up to 0.06 Å, so a constant may depend on the strain's size."]}, "run_times": {"this_calculation": ["The learned potential PET-OMat, finite-difference Hessian to precondition DFT's relaxation, 5 runs (16 atoms): 9 to 14 s each on 4 vCPUs (AMD EPYC), summing to 58 s.", "VASP, vdW-DF3-opt2 relaxation in a fixed cell for the elastic constants, 5 runs (16 atoms, 10×10×10 k-mesh): from 7.2 min (5 steps) to 45 min (7 steps) on 32 vCPUs (AMD EPYC), summing to 2.0 h.", "VASP, vdW-DF3-opt2 single point for the elastic constants (16 atoms, 10×10×10 k-mesh): 3.0 min on 32 vCPUs (AMD EPYC).", "Together these used 65 vCPU-hours."]}}